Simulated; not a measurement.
{"material": "amorphous Si₂₄Ge₂₂S₄₈Te₆", "family": "infrared chalcogenide glasses", "design": {"base": "S", "second": "Ge", "second_percent": 22, "third": "Si", "third_percent": 24, "fourth": "Te", "fourth_percent": 6}, "nominal_atomic_percent": {"Ge": 22.0, "S": 48.0, "Si": 24.0, "Te": 6.0}, "method": "One cell of this glass, which learned potentials quenched from the melt and DFT then relaxed. One cell's values scatter about the glass's. The melts were cooled under a load, which was chosen to bring six trial glasses near their measured densities. So fast a quench leaves more disorder than a real glass has, and the composition may really crystallise or unmix. VASP then calculated the cells in r²SCAN+rVV10 at one k-point, without spin. A cell counts as relaxed if no force is over 0.15 eV/Å. A learned potential proposes how the ions follow a strain or a field, and directions in which it slides are pinned. That can leave one cell's modulus a fifth too high. The moduli are Voigt's averages, an upper bound. Neighbours are counted within 0.4 Å of the sum of their covalent radii but not across four-membered rings, and their means are over the atoms. The mean bond length averages each kind of bond's median. The formation energy is from the elements' crystals and molecules, whose runs had their own cutoff and k-meshes, with no correction. The electrons' responses are plain r²SCAN's. The spectrum is of independent electrons on a finer mesh, with the empty bands raised by HSE06's shift. Tauc's line is fitted where α is 100,000 to 400,000 per cm. The index is at 1550 nm, from that spectrum alone. The index leaves out the defects' absorption, below the Tauc gap or under 0.25 eV in r²SCAN. A nearly gapless cell's index can be a fifth from the others'.", "check_against_measurements": {"summary": "Against measurements on chalcogenide films and glasses, this method's mean error, and its root-mean-square error in a change, were: density 3% low and 4% (32 cases, and 1 with no value); Young's modulus 14% low and 20% (32 cases); index 7% high and 11% (18 cases); dielectric constant κ 4% high and 24% (8 cases, and 2 with no value); Tauc gap 22% low and 29% (27 cases). Over amorphous materials of all sorts, they were 1% high and 2% for 50 bond lengths, and 1% high and 13% for 53 coordination numbers. Between like materials the Tauc gap did no better than predicting no change. There were too few cases to judge dielectric constant κ. No formation energy or thermal conductivity was compared.", "properties": {"density": {"bar": "met", "least_change_taken_as_resolved": "10%"}, "Young's modulus": {"bar": "missed, with an error in a change of 20%, against a bar of 13% and 44% for predicting no change", "least_change_taken_as_resolved": "22%"}, "refractive index": {"bar": "missed, with an error in a change of 11%, against a bar of 3.5% and 22% for predicting no change", "least_change_taken_as_resolved": "13%"}, "mean bond length": {"bar": "missed, with an error in a change of 2.7% among films, against a bar of 2% and 22% for predicting no change", "least_change_taken_as_resolved": "4%"}, "mean coordination number": {"bar": "missed, with an error in a change of 13% (15% among films), against a bar of 10% and 69% for predicting no change", "least_change_taken_as_resolved": "17%"}}, "failed": {"Tauc gap, between like materials": "an error in a change of 29%, against a bar of 9% and 24% for predicting no change"}}, "atoms_in_the_cell": {"Ge": 22, "S": 48, "Si": 24, "Te": 6}, "density_g_per_cm3": 2.759, "youngs_modulus_gpa": 21.863, "mean_coordination": 2.92, "mean_bond_length_angstrom": 2.291, "formation_energy_ev_per_atom": -0.359, "bulk_modulus_gpa": 15.976, "shear_modulus_gpa": 8.595, "failures": [], "structure_from_the_learned_potential": {"cubic_cell_side_angstrom": 14.014, "positions_angstrom": {"Ge": [[5.096, 12.525, 2.055], [12.686, 0.905, 13.991], [0.904, 13.946, 0.429], [12.796, 5.397, 5.18], [1.109, 11.841, 6.811], [3.325, 12.256, 5.757], [3.121, 0.748, 13.331], [1.338, 10.344, 2.165], [1.315, 6.318, 2.903], [11.126, 0.404, 1.858], [1.032, 11.758, 11.245], [0.088, 7.515, 4.623], [0.513, 10.596, 8.922], [13.222, 9.507, 3.324], [5.538, 11.177, 6.196], [12.077, 11.2, 8.597], [2.187, 14.001, 11.076], [11.412, 11.087, 12.283], [1.328, 11.548, 13.935], [13.522, 8.296, 8.169], [11.309, 1.183, 4.272], [3.242, 11.482, 3.417]], "S": [[0.474, 1.363, 10.489], [9.756, 9.392, 3.576], [8.206, 9.513, 7.908], [8.756, 6.305, 6.773], [0.224, 3.632, 4.971], [10.789, 4.827, 4.279], [10.236, 12.531, 8.295], [7.367, 13.745, 0.245], [3.0, 3.654, 11.326], [9.098, 10.725, 0.661], [6.41, 4.262, 8.359], [7.923, 1.804, 2.684], [11.997, 5.301, 7.308], [4.611, 0.822, 2.224], [7.283, 7.801, 1.517], [6.62, 7.949, 10.608], [7.902, 5.658, 12.698], [0.406, 4.852, 9.728], [3.392, 6.661, 9.604], [1.092, 6.576, 12.467], [6.953, 3.858, 4.891], [12.044, 9.88, 6.63], [9.475, 2.493, 13.083], [9.575, 4.46, 10.028], [0.422, 13.975, 7.243], [11.424, 1.681, 10.481], [7.935, 1.633, 9.886], [13.022, 3.113, 13.722], [5.332, 6.468, 5.925], [3.424, 9.202, 11.915], [13.548, 5.664, 1.7], [7.518, 11.379, 10.452], [10.824, 9.863, 10.109], [4.854, 5.36, 2.414], [3.469, 13.765, 9.225], [9.395, 2.843, 6.911], [3.391, 3.751, 4.783], [11.796, 12.135, 2.227], [3.578, 0.483, 5.916], [12.839, 12.595, 11.08], [2.147, 3.299, 1.321], [2.339, 2.841, 7.89], [6.022, 2.956, 13.864], [10.403, 7.473, 0.575], [4.568, 6.341, 12.881], [8.556, 12.667, 3.53], [8.692, 4.568, 1.638], [9.957, 12.934, 12.29]], "Si": [[9.796, 11.27, 2.601], [9.543, 2.54, 10.958], [13.336, 2.342, 3.49], [6.606, 9.725, 9.35], [7.961, 3.827, 13.792], [10.19, 4.767, 6.336], [6.94, 5.221, 6.534], [9.131, 8.822, 1.606], [12.655, 13.066, 4.159], [6.381, 1.37, 1.253], [13.408, 11.017, 5.259], [2.393, 0.725, 7.64], [5.156, 4.888, 4.473], [4.599, 7.574, 11.115], [13.99, 3.575, 1.542], [2.066, 5.513, 10.865], [8.746, 0.042, 1.856], [1.553, 3.044, 9.85], [8.307, 3.367, 8.689], [2.908, 4.538, 2.868], [11.629, 0.171, 11.973], [8.566, 6.376, 0.567], [2.829, 7.56, 13.16], [9.152, 10.929, 9.183]], "Te": [[4.666, 9.455, 4.278], [1.623, 7.9, 6.631], [3.925, 12.174, 13.601], [0.861, 0.145, 3.168], [4.396, 10.007, 8.364], [2.811, 8.161, 1.598]]}}, "structure_relaxed_by_dft": {"cubic_cell_side_angstrom": 14.017, "positions_angstrom": {"Ge": [[5.16, 12.461, 2.046], [12.764, 0.836, 13.94], [0.954, 13.85, 0.395], [12.898, 5.341, 5.103], [0.998, 11.846, 6.824], [3.186, 12.246, 5.735], [3.204, 0.706, 13.376], [1.337, 10.301, 2.207], [1.409, 6.28, 2.896], [11.176, 0.419, 1.797], [0.995, 11.705, 11.263], [0.153, 7.487, 4.59], [0.479, 10.542, 8.922], [13.22, 9.456, 3.313], [5.38, 11.167, 6.247], [11.978, 11.137, 8.534], [2.241, 13.902, 11.114], [11.345, 11.086, 12.223], [1.347, 11.432, 13.929], [13.396, 8.281, 8.128], [11.316, 1.174, 4.242], [3.24, 11.517, 3.364]], "S": [[0.489, 1.258, 10.595], [9.648, 9.431, 3.452], [8.049, 9.51, 7.892], [8.936, 6.381, 6.678], [0.301, 3.542, 4.939], [10.877, 4.726, 4.259], [10.124, 12.483, 8.245], [7.434, 13.813, 0.232], [2.958, 3.6, 11.422], [9.003, 10.865, 0.58], [6.586, 4.506, 8.452], [7.988, 1.918, 2.629], [12.151, 5.295, 7.25], [4.689, 0.8, 2.235], [7.141, 7.956, 1.329], [6.528, 7.955, 10.64], [7.808, 5.653, 12.627], [0.32, 4.75, 9.869], [3.314, 6.561, 9.65], [1.056, 6.513, 12.562], [7.011, 3.848, 5.016], [11.982, 9.798, 6.55], [9.585, 2.644, 13.172], [9.785, 4.569, 10.084], [0.327, 13.975, 7.298], [11.486, 1.746, 10.513], [7.985, 1.842, 10.019], [13.188, 3.044, 13.698], [5.487, 6.57, 5.915], [3.313, 9.162, 11.888], [13.628, 5.602, 1.718], [7.456, 11.347, 10.479], [10.715, 9.806, 10.057], [4.935, 5.309, 2.475], [3.438, 13.707, 9.187], [9.48, 2.915, 7.004], [3.448, 3.862, 4.93], [11.797, 12.099, 2.132], [3.459, 0.48, 5.904], [12.805, 12.566, 10.991], [2.226, 3.212, 1.457], [2.259, 2.804, 7.981], [6.034, 2.968, 13.849], [10.262, 7.589, 0.408], [4.522, 6.344, 12.92], [8.649, 12.775, 3.531], [8.585, 4.746, 1.633], [9.964, 12.99, 12.258]], "Si": [[9.759, 11.322, 2.521], [9.655, 2.673, 11.046], [13.371, 2.283, 3.459], [6.509, 9.718, 9.384], [7.951, 3.887, 13.81], [10.31, 4.783, 6.324], [7.088, 5.324, 6.551], [9.008, 8.934, 1.464], [12.612, 13.02, 4.091], [6.421, 1.4, 1.243], [13.359, 10.979, 5.247], [2.314, 0.7, 7.665], [5.25, 4.922, 4.554], [4.509, 7.539, 11.127], [0.054, 3.513, 1.548], [2.005, 5.447, 10.955], [8.792, 0.136, 1.842], [1.511, 2.972, 9.96], [8.436, 3.529, 8.788], [2.995, 4.509, 2.963], [11.673, 0.161, 11.919], [8.43, 6.492, 0.455], [2.782, 7.556, 13.197], [9.055, 10.896, 9.159]], "Te": [[4.776, 9.518, 4.198], [1.573, 7.792, 6.7], [3.953, 12.069, 13.593], [0.874, 0.085, 3.134], [4.273, 9.969, 8.414], [2.878, 8.168, 1.643]]}}, "run_times": ["melt and quench on a learned NEP in LAMMPS, and an anneal on PET-MAD-S 1.6, 6 runs (100 atoms): 1,001 to 1,395 s each on 4 vCPUs (AMD EPYC).", "r²SCAN+rVV10 relaxation in VASP, 6 runs (100 atoms): 338 to 1,427 s each on 16 vCPUs (AMD EPYC).", "r²SCAN response to a field in VASP, with no result: 3,359 s on 16 vCPUs (Intel Xeon).", "r²SCAN+rVV10 elastic constants in VASP, 6 runs (100 atoms): 770 to 1,288 s each on 16 vCPUs (AMD EPYC, Intel Xeon).", "HSE06 levels in VASP, 4 runs (100 atoms): 75 to 284 s each on 16 vCPUs (AMD EPYC, Intel Xeon).", "r²SCAN optical spectrum in VASP, 4 runs (100 atoms): 307 to 609 s each on 16 vCPUs (AMD EPYC, Intel Xeon).", "r²SCAN response to a field in VASP, 3 runs (100 atoms): 1,778 to 2,788 s each on 16 vCPUs (AMD EPYC, Intel Xeon).", "r²SCAN+rVV10 force constants in VASP, 3 runs (100 atoms): 494 to 751 s each on 16 vCPUs (AMD EPYC, Intel Xeon)."]}